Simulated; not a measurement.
{"formula": "CoRhTeO6", "space_group": "P-31c", "property": "magnetocrystalline anisotropy and orbital moments", "method": {"name": "r²SCAN with spin–orbit coupling, by second variation with a local stand-in for r²SCAN's exchange–correlation kernel in the spins' response", "program": "dft", "known_error": "On 20 ferromagnetic metals in our tests, given their measured structures and orders, it had the measured easy direction for 15 and the anisotropy constant within a factor of two for 10, but another order can reverse its sign."}, "notes": ["These values belong to the calculated collinear order, which may well not be the real one, and another order would have others.", "The finest k-mesh has 1,440 points, with 115 empty bands and a smearing of 0.1 eV.", "The remaining notes are on the crystal's structure and ground state.", "The magnetic orders were compared without spin–orbit coupling, which is strong on Rh, and can change which is lowest.", "r²SCAN+U can choose the wrong magnetic order, or give one to a crystal that really has none."], "caution": "The crystal's structure or ground state is in some doubt; see the notes after the results.", "structure": {"cell": {"a": 5.115, "c": 8.774}, "sites": [["Co", "2b", 0, 0, 0], ["Rh", "2c", "1/3", "2/3", 0.25], ["Te", "2d", "2/3", "1/3", 0.25], ["O", "12i", 0.0064, 0.3516, 0.6313]], "relaxed_in": "r²SCAN+U (U = 2.3 eV on Co)", "starting_structure": "a calculated one from the Alexandria database"}, "values": {"anisotropy_constant_MJ_per_m3": null}, "ground_state": {"method": "r²SCAN+U", "program": "dft", "energy_above_hull_meV_per_atom": 64, "magnetic_order": "ferromagnetic", "kind_of_order_is_decided_in_this_method": false}, "notes_on_the_results": {"notes": ["None of the figures below is given as a value, since it is an oxide or a halide that comes out as a metal, which is often false and then spoils the anisotropy.", "Spin–orbit coupling is added to the collinear state by second variation. In r²SCAN the spin moments within atomic spheres are Co 2.75, Rh 0.36, O 0.11 μB. This calculation leaves out the U, so its moments and gap differ from the ground state's. The net spin moment gives μ₀M = 0.47 T. The magnetic atoms are taken to be those of Co and Rh.", "The spins come out lying in the plane at right angles to c. Along c they cost 0.188 meV per magnetic atom more, so K = −0.61 MJ/m³, to within about 0.27 from the k-points and their smearing. The order has less symmetry than the crystal, and these directions are for one of its domains.", "Orbital moments within atomic spheres, in second variation, with the spins along c and then along [210], and positive where parallel to the atom's spin: Co 0.093 and 0.086; Rh 0.018 and 0.065; O 0.001 and 0.002 μB.", "The remaining notes are on the crystal's structure and ground state.", "The magnetic order is undecided, since the lowest states are too close to rank with confidence.", "The crystal comes out as a metal with its U, which suits insulators: a U favours moments, and an order of charges or orbitals that would open a gap can be missed."]}, "run_times": {"this_property": ["r²SCAN single point with force-theorem magnetic anisotropy, 2 runs (18 atoms, 180 k-points, spin-polarised): 63 s and 7.5 min (1,440-point k-mesh for the non-self-consistent bands) on 16 vCPUs (AMD EPYC).", "pymatgen, Ewald sums of magnetic dipoles: 2 s on 4 vCPUs (AMD EPYC).", "Together these used 2.3 vCPU-hours."]}}